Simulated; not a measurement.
{"formula": "Ba4B11O20F", "space_group": "Cmc2_1", "property": "relaxed structure and ground state", "method": {"name": "B3LYP", "program": "dft", "in_general": "The crystal is relaxed with density functional theory in a plane-wave PAW code, using B3LYP, a hybrid functional that was fitted to molecules, with a fifth of exact exchange, with spin. DFT starts from a learned potential's guess (PET-MAD or PET-OMat) where that lies near the starting structure, and from the starting structure too where the guess goes far. A few collinear magnetic orders are tried wherever a moment survives, and the relaxation keeps the starting symmetry unless such an order lowers it. All this is at 0 K, for perfectly ordered crystals, without zero-point energy, spin–orbit coupling, a Hubbard U or long-range dispersion forces. Here r²SCAN relaxes each crystal first and searches its magnetic orders. B3LYP then relaxes it again on a coarser k-mesh, and its energy is corrected to the usual mesh by the change that r²SCAN shows between the two. In HSE06, where we tested it, that leaves an error of about 2 meV per atom in an insulator, and up to 20 in a metal. Where both functionals give a crystal no moments and a gap of over 0.15 eV, and r²SCAN shows that the coarser mesh displaces its structure, that is corrected in the same way."}, "structure": {"cell": {"a": 19.036, "b": 10.898, "c": 8.756}, "sites": [["Ba", "4a", 0, 0.0808, 0], ["Ba", "4a", 0, 0.3302, 0.3537], ["Ba", "8b", 0.1743, 0.2464, 0.6912], ["B", "4a", 0, 0.3163, 0.7597], ["B", "8b", 0.0649, 0.4065, -0.0113], ["B", "8b", 0.1481, 0.251, 0.094], ["B", "8b", 0.1637, 0.0971, 0.303], ["B", "8b", 0.1833, 0.0327, 0.0388], ["B", "8b", 0.1883, 0.4627, 0.0182], ["O", "4a", 0, 0.2404, 0.6394], ["O", "4a", 0, 0.4663, 0.0259], ["O", "8b", 0.0624, 0.3527, 0.8304], ["O", "8b", 0.0798, 0.3077, 0.0974], ["O", "8b", 0.1212, 0.4991, 0.4919], ["O", "8b", 0.1466, 0.1427, -0.0066], ["O", "8b", 0.1574, 0.076, 0.4561], ["O", "8b", 0.1676, 0.0022, 0.2016], ["O", "8b", 0.1681, 0.2154, 0.2527], ["O", "8b", 0.2028, 0.3398, 0.0386], ["O", "8b", 0.2399, 0.4499, 0.5222], ["F", "4a", 0, 0.0858, 0.2911]], "relaxed_in": "B3LYP", "starting_structure": "a measured one from the Crystallography Open Database", "before_relaxation": {"space_group": "Cmc2_1", "cell": {"a": 18.811, "b": 10.715, "c": 8.603}, "sites": [["Ba", "4a", 0, 0.0865, 0], ["Ba", "4a", 0, 0.3266, 0.3717], ["Ba", "8b", 0.1743, 0.2508, 0.7132], ["B", "4a", 0, 0.3301, 0.7835], ["B", "8b", 0.0645, 0.4166, 0.0134], ["B", "8b", 0.1469, 0.2542, 0.1118], ["B", "8b", 0.1617, 0.0993, 0.3238], ["B", "8b", 0.1805, 0.0322, 0.059], ["B", "8b", 0.1903, 0.4664, 0.0361], ["O", "4a", 0, 0.2413, 0.6697], ["O", "4a", 0, 0.4785, 0.0554], ["O", "8b", 0.0621, 0.3686, 0.8509], ["O", "8b", 0.079, 0.3133, 0.1162], ["O", "8b", 0.1223, 0.4896, 0.5211], ["O", "8b", 0.143, 0.1431, 0.0106], ["O", "8b", 0.1534, 0.0794, 0.4788], ["O", "8b", 0.1665, 0.0025, 0.2238], ["O", "8b", 0.168, 0.2201, 0.2725], ["O", "8b", 0.2033, 0.3413, 0.0495], ["O", "8b", 0.2431, 0.4474, 0.5357], ["F", "4a", 0, 0.0881, 0.2976]]}}, "values": {"volume_Å3_per_atom": 12.61, "density_g_per_cm3": 3.68, "formation_energy_eV_per_atom": -2.94, "band_gap_eV": 6.79, "least_direct_gap_eV": 6.83, "magnetic_order": "none"}, "measured": ["Measured at an unlisted temperature: a = 18.811 Å, b = 10.715 Å and c = 8.603 Å (Wu et al., Journal of the American Chemical Society, 2013; COD 4119492). The relaxed volume is 4.8% larger. In the measured cell, the relaxed fractional coordinates put every atom within 0.18 Å of its measured place."], "notes_on_the_results": {"notes": ["Relaxed Ba₄B₁₁O₂₀F: space group Cmc2_1, 72 atoms in the primitive cell, 12.61 Å³ per atom, 3.68 g/cm³", "Neighbours: Ba1 has 2 F at 2.55 and 2.58 Å (136° apart) and 4 O (2 at 2.87 and 2 at 3.02 Å) [4 more O at 3.47 to 3.52 Å]. Ba2 has 7 O (4 at 2.68 to 2.72 and 3 at 3.19 to 3.23 Å) and 1 F at 2.72 Å [2 more O at 3.55 Å]. Ba3 has 10 O at 2.71 to 3.41 Å [4 more O at 3.86 to 3.96 Å]. B1, B4 and B6 have 3 O at 1.34 to 1.40 Å. B2, B3 and B5 have 4 O at 1.43 to 1.51 Å. O1 has 1 B at 1.34 Å and 3 Ba (1 at 2.69 and 2 at 3.35 Å). O2, O3, O7, O8 and O11 have 2 B at 1.37 to 1.51 Å (118 to 128° apart) and 1 Ba at 2.68 to 2.94 Å. O4 and O6 have 2 B at 1.44 to 1.47 Å (118 to 119° apart) and 2 Ba at 2.72 to 3.02 Å. O5 has 2 B at 1.36 and 1.49 Å (118° apart) and 2 Ba at 3.19 and 3.41 Å. O9 has 2 B at 1.37 and 1.49 Å (122° apart) and 1 Ba at 3.08 Å. O10 has 2 B at 1.38 and 1.50 Å (122° apart) and 2 Ba at 2.85 and 3.25 Å. F has 3 Ba (1 at 2.55, 1 at 2.58 and 1 at 2.72 Å). The shortest Ba–B distance is 3.32 Å.", "DFT ends in this structure both from the starting structure and from a learned potential's guess. Those two relaxations were in r²SCAN, from whose result B3LYP went on.", "Formation energy: −2.940 eV per atom, from bcc Ba (space group Im-3m), α-rhombohedral B (space group R-3m), O₂ molecules and F₂ molecules.", "Magnetism: no moments.", "r²SCAN had relaxed the crystal to 12.14 Å³ per atom.", "Band gap (B3LYP): 6.79 eV, indirect, from the zone-boundary point k = (1, 0, 0.5) to Γ. The least direct gap is 6.83 eV, at Γ. On this structure r²SCAN's gap is 5.42 eV, from the zone-boundary point k = (1, 0, 0) to Γ, and its least direct gap is 5.45 eV. Here k is in the reciprocal axes of the conventional cell."]}, "run_times": {"this_calculation": ["The learned potential PET-MAD, first guess at the structure, which DFT may not use (72 atoms): 32 s on 4 vCPUs (AMD EPYC).", "r²SCAN single point, 4 runs (72 atoms): from 27 s (16 k-points, spin-polarised) to 45 s (48 k-points) on 16 vCPUs (AMD EPYC), summing to 2.2 min.", "r²SCAN single point (72 atoms, 6 k-points): 1.8 min on 4 vCPUs (Intel Xeon).", "r²SCAN relaxation, 2 runs (72 atoms): 22 s (8 k-points, 6 steps) and 41 s (16 k-points, 7 steps) on 16 vCPUs (AMD EPYC).", "B3LYP relaxation (72 atoms, 6 k-points, 8 steps): 2.3 min on 32 vCPUs (AMD EPYC).", "r²SCAN single point with band energies, 2 runs (72 atoms, 16 k-points): 63 s (bands at 22 k-points) and 92 s (bands at 39 k-points) on 16 vCPUs (Intel Xeon).", "B3LYP single point with band energies (72 atoms, 9 k-points, bands at 3 k-points): 52 s on 32 vCPUs (AMD EPYC).", "Together these used 3.4 vCPU-hours."]}}